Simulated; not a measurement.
{"formula": "Mo2Ir3B5", "space_group": "Imm2", "property": "surface energy and work function", "of": {"face": "(0 1 0)", "terminations": ["Ir, with Mo at 0.90 Å beneath it as cut", "IrB, with Ir at 1.47 Å beneath it as cut"]}, "method": {"name": "r²SCAN on a slab", "program": "dft", "known_error": "In our r²SCAN tests, work functions were 0.2 eV too low on average and up to 0.7 (37 faces of 16 crystals), and five elements' mean surface energies within 21% of measurement; compounds' are untested."}, "notes": ["The surface stress is rough: in our test on one face of a metal, it went from 0.8 to 1.9 N/m with the mesh and the thickness.", "The cut breaks 22.1 Ir–Ir (2.77 to 2.94 Å), 14.8 Ir–B (2.19 Å), 14.8 Mo–Ir (2.78 Å) and 7.4 Mo–B (2.86 Å) bonds per nm², for the two new faces together.", "The slab's two sides differ, so its energy and stress are their means, and any pair of numbers is in the order of the terminations.", "The slab is bare and stoichiometric. A learned potential (PET-OMat) chose its cut and starting positions, from which r²SCAN relaxed it, with its middle held. A reconstruction may have been missed, and no other thickness was tried.", "The values leave out spin–orbit coupling."], "structure": {"cell": {"a": 2.884, "b": 15.646, "c": 4.699}, "sites": [["Mo", "4d", 0, 0.3484, 0], ["Ir", "2a", 0, 0, 0.4976], ["Ir", "4d", 0, 0.0941, -0.0009], ["B", "2b", 0, 0.5, 0.3402], ["B", "4d", 0, 0.2202, 0.1979], ["B", "4d", 0, 0.2211, 0.8007]], "relaxed_in": "r²SCAN", "starting_structure": "a calculated one, made by putting other elements into a structure from the Materials Project or the Crystallography Open Database and relaxing it with the learned potential PET-OMat", "slab": {"atoms": 20, "thickness_A": 15.6, "surface_cell": {"a": 2.88, "b": 4.7, "gamma": 90.0}}}, "values": {"mean_surface_energy_J_per_m2": 2.9, "work_function_eV": [4.59, 4.78], "mean_tensile_surface_stress_averaged_over_directions_N_per_m": 0.7, "outer_atoms_move_out_from_slab_middle_A": [{"Ir": -0.19}, {"B": -0.19, "Ir": -0.07}]}, "ground_state": {"method": "r²SCAN", "program": "dft", "energy_above_hull_meV_per_atom": 0, "magnetic_order": "none"}, "notes_on_the_results": {"notes": ["Another cut of this face gives 2.91 J/m²."]}, "run_times": {"this_property": ["The learned potential PET-OMat, first guess at the structure, which DFT may not use (10 atoms): 8 s on 4 vCPUs (AMD EPYC).", "The learned potential PET-OMat, screening and relaxations of candidate slabs, 4 runs (at most 112 atoms): from 36 s (1 face) to 5.3 min (13 faces) on 16 vCPUs, summing to 8.4 min.", "r²SCAN relaxation in a fixed cell, 6 runs (cell with vacuum): from 22 s (20 atoms, 104 k-points, 6 steps) to 2.4 min (30 atoms, 65 k-points, 8 steps) on 16 vCPUs, summing to 9.0 min.", "r²SCAN single point, 10 runs: from 21 s (20 atoms, 228 k-points, cell with vacuum) to 86 s (30 atoms, 114 k-points, cell with vacuum) on 16 vCPUs, summing to 9.1 min.", "Together these used 7.1 vCPU-hours.", "These runs were for 6 cuts of its faces together."]}}